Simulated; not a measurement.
{"formula": "ReBe22", "space_group": "Fd-3m", "property": "shifts of the vibrations at Γ with pressure", "method": {"name": "harmonic modes at Γ, from force constants by perturbation theory in r²SCAN, in cells with 2% less and more volume, with the shape and atoms relaxed", "program": "The DFT code, with our own scripts for the modes and their slopes", "known_error": "In our only test on a metal, Sb, the slope was nearly twice the measured one, while in 14 insulators without moments, half of 62 measured slopes, all under 10 cm⁻¹ per GPa, were met within 0.4."}, "notes": ["A Grüneisen parameter is −d ln ν/d ln V, and a slope is that times the frequency over the bulk modulus, both at zero pressure and 0 K.", "In our tests, two codes' Grüneisen parameters differed by up to 0.15 for lines above 170 cm⁻¹, and mostly by up to 0.4 for those from 90 to 150, and none under 90 was compared. For a line near 90 cm⁻¹ that pressure softens fast, they were −5.9 and −4.4.", "In our tests on 20 non-magnetic metals in r²SCAN, 1.5 times the k-points along each axis changed the highest line's Grüneisen parameter by 3% or less in 18, and by 10 and 14% in the other two.", "The k-points can move a metal's low modes far: in our tests a denser mesh raised one by half in one metal, and made a large imaginary one real in another.", "The values leave out spin–orbit coupling."], "caution": "Some of these results are doubtful; see the notes after them.", "structure": {"origin_choice": 2, "cell": {"a": 11.484}, "sites": [["Re", "8a", 0.125, 0.125, 0.125], ["Be", "16c", 0, 0, 0], ["Be", "16d", 0.5, 0.5, 0.5], ["Be", "48f", 0.4898, 0.125, 0.125], ["Be", "96g", 0.0595, 0.0595, 0.3243]], "relaxed_in": "r²SCAN", "starting_structure": "a calculated one from the Materials Project"}, "values": {"highest_mode_slope_cm-1_per_GPa": 7.3, "highest_mode_gruneisen_parameter": 1.11, "least_gruneisen_parameter_of_modes_from_50_cm-1": 0.05, "modes": [{"frequency_cm-1": 159, "symmetry": "T2g", "allowed_in": "Raman", "gruneisen_parameter": 1.4, "slope_cm-1_per_GPa": 1.6, "kinetic_energy_and_motion": "Re 98%"}, {"frequency_cm-1": 217, "symmetry": "T1u", "allowed_in": "infrared", "gruneisen_parameter": 1.37, "slope_cm-1_per_GPa": 2.1, "kinetic_energy_and_motion": "Be 51%, Re 49%"}, {"frequency_cm-1": 219, "symmetry": "A2g", "allowed_in": "neither Raman nor infrared", "gruneisen_parameter": 0.05, "slope_cm-1_per_GPa": 0.1, "kinetic_energy_and_motion": "Be 100%"}, {"frequency_cm-1": 256, "symmetry": "T2u", "allowed_in": "neither Raman nor infrared", "gruneisen_parameter": 0.87, "slope_cm-1_per_GPa": 1.6, "kinetic_energy_and_motion": "Be 100%"}, {"frequency_cm-1": 277, "symmetry": "T1g", "allowed_in": "neither Raman nor infrared", "gruneisen_parameter": 0.85, "slope_cm-1_per_GPa": 1.7, "kinetic_energy_and_motion": "Be 100%"}, {"frequency_cm-1": 289, "symmetry": "T2u", "allowed_in": "neither Raman nor infrared", "gruneisen_parameter": 1.01, "slope_cm-1_per_GPa": 2.1, "kinetic_energy_and_motion": "Be 100%"}, {"frequency_cm-1": 315, "symmetry": "Eu", "allowed_in": "neither Raman nor infrared", "gruneisen_parameter": 1.1, "slope_cm-1_per_GPa": 2.5, "kinetic_energy_and_motion": "Be 100%"}, {"frequency_cm-1": 333, "symmetry": "T1u", "allowed_in": "infrared", "gruneisen_parameter": 1.24, "slope_cm-1_per_GPa": 3.0, "kinetic_energy_and_motion": "Be 100%"}, {"frequency_cm-1": 337, "symmetry": "T2g", "allowed_in": "Raman", "gruneisen_parameter": 1.43, "slope_cm-1_per_GPa": 3.4, "kinetic_energy_and_motion": "Be 99%"}, {"frequency_cm-1": 353, "symmetry": "Eu", "allowed_in": "neither Raman nor infrared", "gruneisen_parameter": 1.2, "slope_cm-1_per_GPa": 3.0, "kinetic_energy_and_motion": "Be 100%"}, {"frequency_cm-1": 357, "symmetry": "T2u", "allowed_in": "neither Raman nor infrared", "gruneisen_parameter": 0.89, "slope_cm-1_per_GPa": 2.3, "kinetic_energy_and_motion": "Be 100%"}, {"frequency_cm-1": 368, "symmetry": "T1g", "allowed_in": "neither Raman nor infrared", "gruneisen_parameter": 0.85, "slope_cm-1_per_GPa": 2.2, "kinetic_energy_and_motion": "Be 100%"}, {"frequency_cm-1": 379, "symmetry": "Eg", "allowed_in": "Raman", "gruneisen_parameter": 1.2, "slope_cm-1_per_GPa": 3.2, "kinetic_energy_and_motion": "Be 100%"}, {"frequency_cm-1": 393, "symmetry": "T1g", "allowed_in": "neither Raman nor infrared", "gruneisen_parameter": 1.27, "slope_cm-1_per_GPa": 3.5, "kinetic_energy_and_motion": "Be 100%"}, {"frequency_cm-1": 401, "symmetry": "T2g", "allowed_in": "Raman", "gruneisen_parameter": 1.05, "slope_cm-1_per_GPa": 3.0, "kinetic_energy_and_motion": "Be 100%"}, {"frequency_cm-1": 415, "symmetry": "T1u", "allowed_in": "infrared", "gruneisen_parameter": 1.29, "slope_cm-1_per_GPa": 3.8, "kinetic_energy_and_motion": "Be 99%"}, {"frequency_cm-1": 419, "symmetry": "Eu", "allowed_in": "neither Raman nor infrared", "gruneisen_parameter": 1.13, "slope_cm-1_per_GPa": 3.4, "kinetic_energy_and_motion": "Be 100%"}, {"frequency_cm-1": 425, "symmetry": "T2u", "allowed_in": "neither Raman nor infrared", "gruneisen_parameter": 1.36, "slope_cm-1_per_GPa": 4.1, "kinetic_energy_and_motion": "Be 100%"}, {"frequency_cm-1": 432, "symmetry": "A1u", "allowed_in": "neither Raman nor infrared", "gruneisen_parameter": 1.39, "slope_cm-1_per_GPa": 4.3, "kinetic_energy_and_motion": "Be 100%"}, {"frequency_cm-1": 453, "symmetry": "Eg", "allowed_in": "Raman", "gruneisen_parameter": 1.02, "slope_cm-1_per_GPa": 3.3, "kinetic_energy_and_motion": "Be 100%"}, {"frequency_cm-1": 463, "symmetry": "T2g", "allowed_in": "Raman", "gruneisen_parameter": 1.36, "slope_cm-1_per_GPa": 4.5, "kinetic_energy_and_motion": "Be 100%"}, {"frequency_cm-1": 469, "symmetry": "T1u", "allowed_in": "infrared", "gruneisen_parameter": 1.28, "slope_cm-1_per_GPa": 4.3, "kinetic_energy_and_motion": "Be 100%"}, {"frequency_cm-1": 477, "symmetry": "T1u", "allowed_in": "infrared", "gruneisen_parameter": 1.33, "slope_cm-1_per_GPa": 4.5, "kinetic_energy_and_motion": "Be 99%"}, {"frequency_cm-1": 491, "symmetry": "T2u", "allowed_in": "neither Raman nor infrared", "gruneisen_parameter": 1.05, "slope_cm-1_per_GPa": 3.7, "kinetic_energy_and_motion": "Be 100%"}, {"frequency_cm-1": 500, "symmetry": "T1g", "allowed_in": "neither Raman nor infrared", "gruneisen_parameter": 1.39, "slope_cm-1_per_GPa": 5.0, "kinetic_energy_and_motion": "Be 100%"}, {"frequency_cm-1": 512, "symmetry": "A2u", "allowed_in": "neither Raman nor infrared", "gruneisen_parameter": 1.63, "slope_cm-1_per_GPa": 6.0, "kinetic_energy_and_motion": "Be 100%"}, {"frequency_cm-1": 518, "symmetry": "T2g", "allowed_in": "Raman", "gruneisen_parameter": 1.34, "slope_cm-1_per_GPa": 5.0, "kinetic_energy_and_motion": "Be 100%"}, {"frequency_cm-1": 519, "symmetry": "T2u", "allowed_in": "neither Raman nor infrared", "gruneisen_parameter": 1.4, "slope_cm-1_per_GPa": 5.2, "kinetic_energy_and_motion": "Be 100%"}, {"frequency_cm-1": 524, "symmetry": "T1g", "allowed_in": "neither Raman nor infrared", "gruneisen_parameter": 1.14, "slope_cm-1_per_GPa": 4.2, "kinetic_energy_and_motion": "Be 100%"}, {"frequency_cm-1": 527, "symmetry": "T1u", "allowed_in": "infrared", "gruneisen_parameter": 1.53, "slope_cm-1_per_GPa": 5.7, "kinetic_energy_and_motion": "Be 100%"}, {"frequency_cm-1": 546, "symmetry": "Eu", "allowed_in": "neither Raman nor infrared", "gruneisen_parameter": 1.09, "slope_cm-1_per_GPa": 4.2, "kinetic_energy_and_motion": "Be 100%"}, {"frequency_cm-1": 559, "symmetry": "T1u", "allowed_in": "infrared", "gruneisen_parameter": 1.15, "slope_cm-1_per_GPa": 4.6, "kinetic_energy_and_motion": "Be 100%"}, {"frequency_cm-1": 565, "symmetry": "T2u", "allowed_in": "neither Raman nor infrared", "gruneisen_parameter": 1.31, "slope_cm-1_per_GPa": 5.3, "kinetic_energy_and_motion": "Be 100%"}, {"frequency_cm-1": 565, "symmetry": "Eg", "allowed_in": "Raman", "gruneisen_parameter": 1.35, "slope_cm-1_per_GPa": 5.5, "kinetic_energy_and_motion": "Be 100%"}, {"frequency_cm-1": 575, "symmetry": "A2u", "allowed_in": "neither Raman nor infrared", "gruneisen_parameter": 1.15, "slope_cm-1_per_GPa": 4.7, "kinetic_energy_and_motion": "Be 100%"}, {"frequency_cm-1": 582, "symmetry": "T1u", "allowed_in": "infrared", "gruneisen_parameter": 1.11, "slope_cm-1_per_GPa": 4.6, "kinetic_energy_and_motion": "Be 100%"}, {"frequency_cm-1": 584, "symmetry": "A1g", "allowed_in": "Raman", "gruneisen_parameter": 1.3, "slope_cm-1_per_GPa": 5.4, "kinetic_energy_and_motion": "Be 100%"}, {"frequency_cm-1": 599, "symmetry": "T1u", "allowed_in": "infrared", "gruneisen_parameter": 1.17, "slope_cm-1_per_GPa": 5.0, "kinetic_energy_and_motion": "Be 100%"}, {"frequency_cm-1": 607, "symmetry": "T2g", "allowed_in": "Raman", "gruneisen_parameter": 1.18, "slope_cm-1_per_GPa": 5.1, "kinetic_energy_and_motion": "Be 100%"}, {"frequency_cm-1": 615, "symmetry": "Eu", "allowed_in": "neither Raman nor infrared", "gruneisen_parameter": 1.1, "slope_cm-1_per_GPa": 4.8, "kinetic_energy_and_motion": "Be 100%"}, {"frequency_cm-1": 620, "symmetry": "Eu", "allowed_in": "neither Raman nor infrared", "gruneisen_parameter": 1.42, "slope_cm-1_per_GPa": 6.3, "kinetic_energy_and_motion": "Be 100%"}, {"frequency_cm-1": 629, "symmetry": "Eg", "allowed_in": "Raman", "gruneisen_parameter": 1.08, "slope_cm-1_per_GPa": 4.8, "kinetic_energy_and_motion": "Be 100%"}, {"frequency_cm-1": 629, "symmetry": "T2g", "allowed_in": "Raman", "gruneisen_parameter": 1.27, "slope_cm-1_per_GPa": 5.7, "kinetic_energy_and_motion": "Be 100%"}, {"frequency_cm-1": 646, "symmetry": "T2g", "allowed_in": "Raman", "gruneisen_parameter": 1.15, "slope_cm-1_per_GPa": 5.3, "kinetic_energy_and_motion": "Be 100%"}, {"frequency_cm-1": 654, "symmetry": "T1u", "allowed_in": "infrared", "gruneisen_parameter": 1.3, "slope_cm-1_per_GPa": 6.1, "kinetic_energy_and_motion": "Be 100%"}, {"frequency_cm-1": 657, "symmetry": "A2u", "allowed_in": "neither Raman nor infrared", "gruneisen_parameter": 1.18, "slope_cm-1_per_GPa": 5.5, "kinetic_energy_and_motion": "Be 100%"}, {"frequency_cm-1": 670, "symmetry": "A1g", "allowed_in": "Raman", "gruneisen_parameter": 1.18, "slope_cm-1_per_GPa": 5.7, "kinetic_energy_and_motion": "Be 100%"}, {"frequency_cm-1": 674, "symmetry": "T1g", "allowed_in": "neither Raman nor infrared", "gruneisen_parameter": 1.11, "slope_cm-1_per_GPa": 5.4, "kinetic_energy_and_motion": "Be 100%"}, {"frequency_cm-1": 711, "symmetry": "T1u", "allowed_in": "infrared", "gruneisen_parameter": 1.19, "slope_cm-1_per_GPa": 6.0, "kinetic_energy_and_motion": "Be 100%"}, {"frequency_cm-1": 715, "symmetry": "A1g", "allowed_in": "Raman", "gruneisen_parameter": 1.16, "slope_cm-1_per_GPa": 5.9, "kinetic_energy_and_motion": "Be 100%"}, {"frequency_cm-1": 726, "symmetry": "T2g", "allowed_in": "Raman", "gruneisen_parameter": 1.21, "slope_cm-1_per_GPa": 6.3, "kinetic_energy_and_motion": "Be 100%"}, {"frequency_cm-1": 746, "symmetry": "A2u", "allowed_in": "neither Raman nor infrared", "gruneisen_parameter": 1.22, "slope_cm-1_per_GPa": 6.5, "kinetic_energy_and_motion": "Be 100%"}, {"frequency_cm-1": 760, "symmetry": "A2u", "allowed_in": "neither Raman nor infrared", "gruneisen_parameter": 1.03, "slope_cm-1_per_GPa": 5.6, "kinetic_energy_and_motion": "Be 100%"}, {"frequency_cm-1": 802, "symmetry": "T2u", "allowed_in": "neither Raman nor infrared", "gruneisen_parameter": 1.11, "slope_cm-1_per_GPa": 6.3, "kinetic_energy_and_motion": "Be 100%"}, {"frequency_cm-1": 921, "symmetry": "T1u", "allowed_in": "infrared", "gruneisen_parameter": 1.11, "slope_cm-1_per_GPa": 7.3, "kinetic_energy_and_motion": "Be 100%"}], "bulk_modulus_GPa": 140}, "measured": ["Measured: bulk modulus 155 GPa (cubic ZrZn22 type, powder, 300 K, high-pressure synchrotron x-ray diffraction)."], "ground_state": {"method": "r²SCAN", "program": "dft", "energy_above_hull_meV_per_atom": 0, "magnetic_order": "none"}, "notes_on_the_results": {"notes": ["If it's really a metal, free electrons largely hide the infrared lines.", "A separate calculation of its harmonic spectrum, by frozen waves, found no imaginary mode at its own wavevectors."]}, "run_times": {"this_property": ["r²SCAN relaxation in a fixed cell, 3 runs (46 atoms, 6×6×6 k-mesh, 3 steps): 10 to 25 s each on 16 vCPUs, summing to 51 s.", "r²SCAN DFPT Γ-point phonons with their ground state, 3 runs (46 atoms, 6×6×6 k-mesh): 12 to 19 min each on 16 vCPUs (Intel Xeon), summing to 50 min.", "Together these used 13 vCPU-hours."]}}